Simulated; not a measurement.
{"formula": "SrFe2AsP", "space_group": "I4mm", "property": "magnetic ground state among collinear orders", "method": {"name": "r²SCAN", "program": "dft", "known_error": "On metals of V to Ni other than oxides and halides in our tests, it told rightly whether a magnet has a net moment or is an antiferromagnet in 82 of 96, made strong magnets' net moments 14% too large on average, and gave moments to 13 of 22 that have no magnetic order. Its competing phases and elements may have used any of our builds. Put on one zero, their energies agreed within 0.13 meV per atom in nine of ten, but about one magnetic run in fifty ended in another state."}, "notes": ["The moments are spins alone, and a site's is that within a sphere whose radius is about 0.4 of its atom's shortest bond.", "r²SCAN puts the magnetic metals Cr, Fe and Co too low in energy beside many of their compounds, so one that has been made can seem unstable, most of all where that element is among its competing phases.", "Plain r²SCAN's moments in the antiferromagnetic metals that we tested were about right where the measured ones are large, but 1 to 2 μB too high where those are about 2 μB or less. Plain r²SCAN also gives moments, small or large, to many metals that have no magnetic order.", "In square sheets of Fe in tetrahedra, r²SCAN gives moments that are too large, and often a gap. Real crystals with such sheets are mostly metals, with smaller moments or, as in FeSe and LiFeAs, no magnetic order."], "caution": "Some of these results are doubtful; see the notes after them.", "structure": {"cell": {"a": 3.911, "c": 12.34}, "sites": [["Sr", "2a", 0, 0, 0], ["Fe", "4b", 0, 0.5, 0.2411], ["As", "2a", 0, 0, 0.3568], ["P", "2a", 0, 0, 0.6414]], "relaxed_in": "r²SCAN", "starting_structure": "a calculated one from the Materials Project"}, "values": {"magnetic_order": "antiferromagnetic", "kind_of_order_is_decided_in_this_method": true, "net_moment_μB_per_formula_unit": 0.0, "site_moments_μB": {"Fe": [2.67, -2.67]}, "list_of_orders": [{"order": "the ground state's order (spins opposed in half of the Fe–Fe pairs at 2.74 Å, all at 3.87 Å and 3/5 at 6.13 Å)", "energy_meV_per_magnetic_atom": -210}, {"order": "spins opposed in half of the Fe–Fe pairs at 2.74 Å, all at 3.87 Å and half at 6.13 Å", "energy_meV_per_magnetic_atom": -204}, {"order": "spins opposed in half of the Fe–Fe pairs at 2.74 Å, all at 3.87 Å and 2/5 at 6.13 Å", "energy_meV_per_magnetic_atom": -198}, {"order": "spins opposed in half of the Fe–Fe pairs at 2.74 Å, half at 3.87 Å and half at 6.13 Å", "energy_meV_per_magnetic_atom": -121}, {"order": "parallel spins", "energy_meV_per_magnetic_atom": 0}, {"order": "spins opposed in all of the Fe–Fe pairs at 2.74 Å, none at 3.87 Å and all at 6.13 Å", "energy_meV_per_magnetic_atom": 6.4}]}, "ground_state": {"method": "r²SCAN", "program": "dft", "energy_above_hull_meV_per_atom": 5}, "notes_on_the_results": {"notes": ["By their coarse meshes of k-points, the list's energies can be several meV off.", "Spins are opposed in half of the Fe–Fe pairs at 2.77 Å and in all at 3.91 Å.", "This is the lowest state found from ten collinear starts. The list's distances and energies, per Fe, are from rougher runs with fewer k-points, on the structure relaxed from parallel spins. With the two compared states relaxed and with the full k-points, this state lies 246 meV per Fe below parallel spins. The list leaves out further states, from −66 up.", "In its magnetic order, a distortion strains the crystal by up to 1.9%, which is averaged out in the structure that is given."]}}